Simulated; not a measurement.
{"formula": "Ca4IrGa3", "space_group": "Pmm2", "property": "surface energy and work function", "of": {"face": "(1 0 0)", "terminations": ["Ca2IrGa, with Ca2Ga2 at 2.15 Å beneath it as cut", "Ca2Ga2, with Ca2IrGa at 2.15 Å beneath it as cut"]}, "method": {"name": "r²SCAN on a slab", "program": "dft", "known_error": "In our r²SCAN tests, work functions were 0.2 eV too low on average and up to 0.7 (37 faces of 16 crystals), and five elements' mean surface energies within 21% of measurement; compounds' are untested."}, "notes": ["The surface stress is rough: in our test on one face of a metal, it went from 0.8 to 1.9 N/m with the mesh and the thickness.", "The slab's two sides differ, so its energy and stress are their means, and any pair of numbers is in the order of the terminations.", "The slab is bare and stoichiometric. A learned potential (PET-OMat) chose its cut and starting positions, from which r²SCAN relaxed it, with its middle held. A reconstruction may have been missed, and no other thickness was tried.", "The values leave out spin–orbit coupling."], "structure": {"cell": {"a": 4.306, "b": 4.272, "c": 10.95}, "sites": [["Ca", "1a", 0, 0, 0], ["Ca", "1b", 0, 0.5, 0.2996], ["Ca", "1c", 0.5, 0, 0.5254], ["Ca", "1d", 0.5, 0.5, 0.7992], ["Ir", "1a", 0, 0, 0.7116], ["Ga", "1b", 0, 0.5, 0.6012], ["Ga", "1c", 0.5, 0, 0.222], ["Ga", "1d", 0.5, 0.5, 0.0899]], "relaxed_in": "r²SCAN", "starting_structure": "a calculated one from the Alexandria database", "slab": {"atoms": 24, "thickness_A": 12.9, "surface_cell": {"a": 4.27, "b": 10.95, "gamma": 90.0}}}, "values": {"mean_surface_energy_J_per_m2": 0.86, "work_function_eV": [2.97, 3.08], "mean_tensile_surface_stress_averaged_over_directions_N_per_m": 0.2, "outer_atoms_move_out_from_slab_middle_A": [{"Ca": -0.15, "Ir": -0.34, "Ga": 0.09}, {"Ca": -0.1, "Ga": -0.11}]}, "ground_state": {"method": "r²SCAN", "program": "dft", "energy_above_hull_meV_per_atom": 37, "magnetic_order": "none"}, "notes_on_the_results": {"notes": ["The cut breaks 19.2 Ca–Ga (3.06 to 3.25 Å), 8.6 Ca–Ca (3.75 to 3.91 Å) and 6.4 Ca–Ir (2.96 to 3.18 Å) bonds per nm², for the two new faces together."]}, "run_times": {"this_property": ["The learned potential PET-OMat, first guess at the structure, which DFT may not use (8 atoms): 6 s on 4 vCPUs (AMD EPYC).", "The learned potential PET-OMat, screening and relaxations of candidate slabs, 3 runs (at most 112 atoms): from 27 s (1 face) to 2.6 min (12 faces) on 16 vCPUs, summing to 3.7 min.", "r²SCAN relaxation in a fixed cell, 3 runs (cell with vacuum): from 13 s (8 atoms, 81 k-points, 4 steps) to 1.7 min (24 atoms, 36 k-points, 7 steps) on 16 vCPUs, summing to 2.7 min.", "r²SCAN single point (8 atoms, 169 k-points, cell with vacuum): 36 s on 4 vCPUs (Intel Xeon).", "r²SCAN single point, 5 runs: from 16 s to 38 s (both of those: 8 atoms, 1,040 k-points) on 16 vCPUs, summing to 2.4 min.", "Together these used 2.4 vCPU-hours.", "These runs were for 3 cuts of its faces together."]}}